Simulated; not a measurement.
{"formula": "C4H4FN3O", "space_group": "P2_1/c", "property": "spin–orbit splittings at the band edges", "method": {"name": "r²SCAN with spin–orbit coupling", "program": "dft", "known_error": "In our tests on 11 semiconductors with no atom heavier than tellurium, r²SCAN's split-off energies were typically 5% under the measured ones (in Carrier and Wei, arXiv:cond-mat/0403409), while its gaps are usually too narrow, and its spin splittings have had only one test against measurement (Sakano et al., arXiv:1205.3005)."}, "notes": ["The bands, and so the gap, were made self-consistent with spin–orbit coupling, with no atom moved.", "The crystal has an inversion, which with time reversal keeps every level twofold, so no band's spins are split.", "Coordinates of k are in the reciprocal axes of the conventional cell.", "The remaining notes are on the crystal's structure and ground state.", "In a crystal of molecules, the gap in r²SCAN+rVV10 was typically 35 to 45% narrower than by G₀W₀ in our tests."], "structure": {"cell": {"a": 3.968, "b": 9.448, "c": 12.929, "beta": 103.92}, "sites": [["C", "4e", 0.0228, 0.008, 0.1377], ["C", "4e", 0.0545, 0.2393, 0.6294], ["C", "4e", 0.1077, 0.6307, 0.4087], ["C", "4e", 0.4471, 0.1399, 0.2643], ["H", "4e", 0.0788, 0.0957, 0.888], ["H", "4e", 0.0616, 0.0261, 0.6071], ["H", "4e", 0.2261, 0.6243, 0.9935], ["H", "4e", 0.4255, 0.5804, 0.7512], ["O", "4e", 0.3024, 0.6377, 0.1559], ["N", "4e", 0.061, 0.6191, 0.9203], ["N", "4e", 0.299, 0.0137, 0.2225], ["N", "4e", 0.3213, 0.2377, 0.7152], ["F", "4e", 0.3871, 0.6356, 0.492]], "relaxed_in": "r²SCAN+rVV10", "starting_structure": "a measured one from the Crystallography Open Database"}, "values": {"r²SCAN_gap_without_the_coupling_eV": 3.16, "r²SCAN_gap_with_the_coupling_eV": 3.16, "valence_top_at": "zone-boundary point k = (0.5, 0, 0)", "conduction_bottom_at": "Γ", "valence_spin_splitting_meV": 0, "valence_spin_splitting_coefficient_α_eV_Å": 0, "conduction_spin_splitting_meV": 0, "conduction_spin_splitting_coefficient_α_eV_Å": 0}, "ground_state": {"method": "r²SCAN+rVV10", "program": "dft", "energy_above_hull_meV_per_atom": 187, "magnetic_order": "none"}, "notes_on_the_results": {"notes": ["Without the coupling, neither edge is a threefold level that lies clear of the other bands, so no split-off energy is given."]}, "run_times": {"this_property": ["r²SCAN single point (52 atoms, 20 k-points): 11 s on 4 vCPUs (AMD EPYC).", "r²SCAN single point (52 atoms, 84 k-points): 13 s on 16 vCPUs (AMD EPYC).", "r²SCAN single point with band energies, 3 runs (52 atoms, 20 k-points): from 9 s (bands at 9 k-points) to 18 s (bands at 81 k-points) on 16 vCPUs (AMD EPYC), summing to 38 s.", "r²SCAN+SOC single point with band energies (52 atoms, 20 k-points, with a search for the band edges over many further k-points): 21 s on 16 vCPUs (AMD EPYC).", "Together these used 20 vCPU-minutes."]}}